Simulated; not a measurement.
{"step": "AlH3(N(CH3)3)* → AlH2(N(CH3)3)* + H*", "covered_by": "Me-amd*, 4 in the cell, or 2.5 a nm²", "abbreviations": {"Me-amd": "N,N'-dimethylacetamidinate, C4H9N2"}, "face": "Rh(111)", "about": "Part of a network of reactions for the thermal atomic layer deposition of Rh on itself. The slab was cut from the crystal at rev-vdW-DF2's lattice (a = 3.811 Å), and is 6.6 Å thick, with its lowest 50% of atoms held. In rev-vdW-DF2's tests of this slab with Cl, CO and an adatom, a finer k-mesh than the energies' moved an energy of adsorption by up to 0.01 eV (0.6%), a wider cell (where the site was the same) by 0.04 eV (2.1%), and more held layers by 0.06 eV (3.0%), where the percentages are of those energies' mean size. The clean slab has no moment in rev-vdW-DF2, but r²SCAN+rVV10 has a magnetic state that is 3 meV an atom lower, which isn't used.", "method": "Plane-wave PAW DFT in our DFT code. rev-vdW-DF2 made the structures and vibrations, from starts that learned potentials proposed, and r²SCAN+rVV10, optB88-vdW and RPBE are single points on those structures. optB88-vdW is close kin to rev-vdW-DF2, so their agreement shows little. RPBE has no dispersion, so it binds large fragments too weakly, to the slab and to each other. A star marks what is adsorbed. Energies are electronic, with no zero-point energy unless they say so. PET-MAD ran with D3 dispersion. The slab is Rh100, with its lowest 50 atoms held, in a cell of 1.57 nm² by 25 Å, with a dipole correction. Its k-mesh is 2×2 shifted for structures and 3×3 for energies, which are extrapolated from a Gaussian smearing of 0.2 eV. Each energy had a search for lower electronic states. rev-vdW-DF2's also tested for a magnet, and the other methods have spin only where it found one. In a bond or a structure the slab's atoms are marked (s) and the layer's (l), and z is from the slab's highest atom under the layer alone. Atoms count as bonded within 1.22 times the sum of their covalent radii plus 0.1 Å, and hollows of different stacking aren't told apart. Wavenumbers are with the slab held still, so by the reduced mass the stretch of a bond to one of its atoms is too low, by up to about half where that atom is much the lighter. The layer is held still too, so the stretch of a heavy atom's bond to one of its light atoms can be several times too low. The layer's copies are spectators, and whatever the equation names is added to them. Every structure has that same count, which stay whole on the slab but are arranged anew, and its energy is taken against the layer alone, as its own search arranged it, which needn't be the lowest way. What is added can squeeze the spectators into the rest of a small cell, which can cost more than on a wide face at this coverage. Only a metal atom that is added, bare or in a complex, may bond to spectators, and not if one of its ligands is their like. Any other bond to one counts as another species, and so as another step. Whether such a layer would form, or last at a process's temperature, isn't tested here. Each reactant and product is at its lowest found, in a cell of its own with the whole layer. But AlH3(N(CH3)3)* was sought by landing the free molecule, so a lower form may lie behind a barrier. A path may pass through such a form, and the values still count from the given one.", "the_layer_alone_in_rev-vdW-DF2": {"copies_by_their_bonds": {"N to 1 Rh (×2)": 4}}, "search": "The learned potential PET-MAD began 18 scans and 40 guesses with the bonds half made, tried tops in 64 further arrangements of the spectators, and refined the lowest. DFT tried 3 of its lowest paths, and a lower one may exist. Moves between sites, of the spectators too, are taken to be faster than the step.", "known_errors": ["Against 15 barriers of small molecules on Ru, Rh, Ir and NiAl, derived from measurements (three are those of functionals that match molecular beams, one of them RPBE), the mean absolute error was 0.41 eV (46% of the mean size) in rev-vdW-DF2, 0.50 (55%) in r²SCAN+rVV10, 0.35 (39%) in optB88-vdW and 0.16 (18%) in RPBE. On average rev-vdW-DF2 put the 7 from the gas 0.56 eV (77%) too low, the 5 splittings on the surface 0.29 eV (31%) too low and the 3 recombinations 0.28 eV (22%) too high. In rev-vdW-DF2, 29 differences between them of over 0.2 eV (0.87 on average) were 58% off, and 86% had the right sign. So rev-vdW-DF2 missed our pass mark (0.2 eV and 25%, with differences under 50% off and 85% right in sign). RPBE met it. Trends between faces are barely tested. No measured case had a halogen, a precursor or a large ligand, or was on Mo or a silicide.", "In all 26 whole reactions that were checked against tabulated enthalpies (of metal halides, carbonyls and RuO₄), all four methods put the way from the gaseous precursor to the film too far uphill, by a mean 1.6 to 1.9 eV a molecule (47% to 57% of the mean size). Their spread doesn't show this error, and how it's shared among the steps is unknown.", "That check is of clean faces. Among spectators only two values were checked, water's binding among O on Ru and CO's barrier to burning among O on Rh (with 0.44 of a layer, against the measured 0.5), and the mean absolute error was 0.18 eV (20% of the mean size) in rev-vdW-DF2, 0.33 (37%) in r²SCAN+rVV10, 0.18 (21%) in optB88-vdW and 0.27 (30%) in RPBE. These are too few for a pass.", "A lower arrangement may exist. A fragment that is no step's reactant has seldom had such a start.", "Of 161 random states and tops on covered faces, a search twice as long from another seed found one lower by over 0.1 eV for 29 (18%), by 1.12 eV at most, and only a higher one for 25. It found one for 1 of the 2 that had none.", "In 14 random cases with no spin in the narrower cells, VASP's r²SCAN+rVV10 gave the saddles' heights over their two ends within 0.008 eV of this program's on average (1.0% of their mean size), and 0.04 eV at worst."], "outcome": "The top is a saddle that was converged on DFT's forces, with a negative curvature along its mode. DFT relaxations from its two sides gave the structures before and after it. Those could stop at 0.05 eV/Å, so either may be a shelf and no true minimum.", "top_above_the_reactants_eV": {"covered": {"rev-vdW-DF2": 0.09, "r²SCAN+rVV10": 0.1, "optB88-vdW": 0.11, "RPBE": 0.1, "range": "0.02 eV, of values near zero (0.02 eV without RPBE)"}, "clean": {"rev-vdW-DF2": 0.04, "r²SCAN+rVV10": 0.06, "optB88-vdW": 0.05, "RPBE": 0.06}}, "top_above_the_free_molecule_eV": {"covered": {"rev-vdW-DF2": -3.09, "r²SCAN+rVV10": -3.7, "optB88-vdW": -3.02, "RPBE": -0.89, "range": "2.81 eV, 105% of their mean size (0.68 eV without RPBE)", "signs": "agree"}, "clean": {"rev-vdW-DF2": -3.98, "r²SCAN+rVV10": -4.59, "optB88-vdW": -3.78, "RPBE": -2.78}}, "rise_of_the_top_from_the_clean_face_eV": {"rev-vdW-DF2": 0.89, "r²SCAN+rVV10": 0.89, "optB88-vdW": 0.76, "RPBE": 1.89, "range": "1.13 eV, 102% of their mean size (0.13 eV without RPBE)", "signs": "agree"}, "entrance": "PET-MAD pressed the molecule through the layer onto the slab and lifted it off in several ways, and DFT relaxed only the highest point of the lowest one or two, with the height of its centre held and springs that keep its bonds from stretching far, which can raise it. A point whose layer then moved by over 0.8 Å is passed over, so the easiest way in may be lower. It lay 5.8 Å from the slab, and at -0.24 eV against the free molecule in rev-vdW-DF2. So no clear barrier over the gas was seen, but the potential may hide one further in. The layer moved by up to 0.5 Å in that relaxation, so a point further in may lie higher.", "rates": {"about": "By transition-state theory, at kT/h over the highest in free energy of the top and the two sides, with no tunnelling, diffusion or count of equivalent paths. Where two fragments meet, a constant is per site, and is to be multiplied by both coverages. The adsorbate's atoms vibrate harmonically on a rigid slab, with imaginary modes and those under 50 cm⁻¹ raised to that, which understates the entropy of what is loosely bound. They leave out the layer's own vibrations and the entropy of its arrangements. The products apart have no energy here, so no rise to them is counted.", "°C": [200, 300, 400], "forward": {"rev-vdW-DF2_zero_point_change_to_the_top_eV": -0.05, "rev-vdW-DF2_prefactor_over_the_top_at_300_°C_per_s": "5.2e+12", "log10_rate_constant_per_s": {"rev-vdW-DF2": [12.2, 12.4, 12.4], "r²SCAN+rVV10": [12.1, 12.2, 12.3], "optB88-vdW": [12.0, 12.2, 12.3], "RPBE": [12.1, 12.2, 12.3], "range": [0.2, 0.2, 0.1], "range_without_RPBE": [0.2, 0.2, 0.1]}}, "from_the_gas": {"about": "Of an ideal gas that is trapped at every collision, and then either leaves or takes this step, on 15 sites a nm². It assumes a free way to where the path begins, which may be a ready hole in the layer, so the real chance may be orders of magnitude lower.", "collisions_per_site_and_s_at_10_Pa": [8600.0, 7800.0, 7200.0], "log10_chance_per_collision_if_the_way_in_is_free": {"rev-vdW-DF2": [0.0, 0.0, 0.0], "r²SCAN+rVV10": [0.0, 0.0, 0.0], "optB88-vdW": [0.0, 0.0, 0.0], "RPBE": [0.0, 0.0, 0.0], "range": [0.0, 0.0, 0.0], "range_without_RPBE": [0.0, 0.0, 0.0]}}}, "in_rev-vdW-DF2": {"apart": {"AlH3(N(CH3)3)*": "Al to 3 Rh; H to 1 Rh (×3)", "H*": "H to 3 Rh"}, "along_the_path": {"before": {"eV_against_the_top_on_the_structures_mesh": -0.08, "parting_Al1–H16_Å": 1.84, "bonded": "Al to 3 Rh; H to 1 Rh (×3)"}, "top": {"eV_against_the_top_on_the_structures_mesh": 0.0, "parting_Al1–H16_Å": 2.03, "bonded": "Al to 3 Rh; H to 1 Rh (×3)"}, "after": {"eV_against_the_top_on_the_structures_mesh": -0.03, "parting_Al1–H16_Å": 2.32, "bonded": "Al to 3 Rh; H to 1 Rh (×2); H to 2 Rh"}}, "at_the_top": {"bonds_to_the_slab_Å": {"Al1–Rh(s)": [2.36, 2.39, 2.39], "H15–Rh(s)": [1.66], "H16–Rh(s)": [1.65], "H17–Rh(s)": [1.69]}, "own_bonds_Å": {"Al1–N6": 2.02, "C2–N6": 1.48, "N6–C7": 1.49, "N6–C11": 1.48, "Al1–H15": 1.82, "Al1–H17": 1.83}, "bader_charge_e": 1.09, "bader_charges_e": {"Al1": 2.18, "C2": 0.27, "N6": -1.15, "C7": 0.24, "C11": 0.29}, "work_function_eV": {"the_layer_alone": 3.09, "with_it": 2.5}, "wavenumbers_cm-1": "363i 82 86 109 152 173 179 255 280 285 298 305 367 403 412 418 456 529 625 803 910 977 991 1004 1042 1084 1089 1219 1226 1233 1388 1393 1421 1429 1432 1433 1449 1451 1460 1529 1658 1672 2904 2915 2925 2999 3003 3014 3033 3036 3050", "to_the_nearest_spectators_Å": ["H13–H(l) 2.00", "H4–H(l) 2.24", "H9–N(l) 2.32"], "structure_Å": "Al1 0.00 0.00 1.67; C2 0.65 -1.33 4.16; H3 1.03 -1.29 5.20; H4 -0.32 -1.84 4.13; H5 1.36 -1.87 3.52; N6 0.50 0.05 3.63; C7 1.81 0.76 3.65; H8 2.19 0.81 4.69; H9 2.52 0.21 3.00; H10 1.68 1.77 3.24; C11 -0.48 0.80 4.45; H12 -0.07 0.96 5.47; H13 -1.41 0.24 4.52; H14 -0.68 1.77 3.98; H15 -0.24 1.81 1.59; H16 1.01 -1.71 1.23; H17 -1.58 -0.92 1.66; Rh(s) -1.49 -0.79 -0.02; Rh(s) 1.37 -0.78 -0.08; Rh(s) -0.04 1.66 -0.05; H(l) -3.00 0.15 3.30; H(l) -1.06 -3.67 3.08; N(l) 4.21 -1.07 2.05"}}, "notes": ["Some of the clean face's values are from a cell of another width."], "doubts": ["Some of these results are doubtful; see the notes after them."], "notes_on_the_results": {"doubts": ["On PET-MAD 20 of 56 starts of AlH3(N(CH3)3)* broke up, so it may split where it reaches the slab, as most of those starts put it in a ready hole in the layer. Its state is only the lowest that stayed whole.", "On PET-MAD 73 of 112 starts of AlH3(N(CH3)3)* on the clean face broke up, so it may split as it lands. Its state is only the lowest that stayed whole."]}, "run_times": ["a search for a fragment's layers with the learned potential PET-MAD (220 atoms): 6,507 s on 16 vCPUs (AMD EPYC).", "anneals by molecular dynamics, and relaxations with a learned potential, and not DFT (160 atoms): 91 s on one shared H100.", "relaxations with a learned potential, and not DFT (160 atoms): 2 s on one shared H100.", "rev-vdW-DF2 relaxation of a slab in our DFT code, 4 runs (160 atoms): 304 to 665 s each on 16 vCPUs (AMD EPYC).", "rev-vdW-DF2 single point on a slab in our DFT code, with a search for lower electronic states, 3 runs (160 to 177 atoms): 145 to 1,452 s each on 16 vCPUs (AMD EPYC, Intel Xeon).", "a search for a fragment's poses with the learned potential PET-MAD (117 atoms): 1,973 s on 16 vCPUs (Intel Xeon).", "a search for a step's saddles with the learned potential PET-MAD, 2 runs (117 to 177 atoms): 632 to 3,007 s each on 16 vCPUs (AMD EPYC).", "a search for a fragment's poses among spectators with the learned potential PET-MAD (177 atoms): 3,229 s on 16 vCPUs (AMD EPYC).", "rev-vdW-DF2 search for a saddle and its ends in our DFT code, with the learned potential PET-MAD choosing the steps (177 atoms): 1,593 s on 16 vCPUs (Intel Xeon).", "r²SCAN+rVV10 single point on a slab in our DFT code, with a search for lower electronic states, 2 runs (160 to 177 atoms): 426 to 432 s each on 16 vCPUs (AMD EPYC).", "optB88-vdW single point on a slab in our DFT code, with a search for lower electronic states, 2 runs (160 to 177 atoms): 123 to 271 s each on 16 vCPUs (AMD EPYC, Intel Xeon).", "RPBE single point on a slab in our DFT code, with a search for lower electronic states, 2 runs (160 to 177 atoms): 175 to 209 s each on 16 vCPUs (AMD EPYC, Intel Xeon).", "rev-vdW-DF2 force constants of an adsorbate by finite differences in our DFT code, 3 runs (177 atoms): 1,057 to 2,132 s each on 16 vCPUs (AMD EPYC, Intel Xeon)."]}